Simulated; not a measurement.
{"formula": "Sr3Ti2O7", "space_group": "I4/mmm", "property": "a calculation that gave no result", "of": "the paramagnet's gap, local moments and mass enhancement, from its d electrons' repulsion", "method": {"name": "DFT+DMFT, starting from the crystal as relaxed in r²SCAN", "program": "Quantum ESPRESSO 7.5", "settings": {"double_counting": "following", "kelvin": 600, "anion_u": true}, "in_general": "Dynamical mean-field theory solves open d shells' density–density repulsion by quantum Monte Carlo, without magnetic order, spin–orbit coupling or correlations between atoms. It starts from DFT, with a fixed U lowering anions' p levels. U is from linear response (±0.5 eV), and J 70% of the atom's. Gaps are mostly within 1 eV of measurement (Fe₂O₃'s is nearly doubled), γ within about threefold. Some Mott insulators stay metallic. Its bands are r²SCAN's, or PBEsol's if that loop fails, lets a d count run away or loses a high spin. In our tests its gaps on r²SCAN's and PBEsol's bands differed by up to about 0.8 eV, either way. On r²SCAN's its γ was lower in 9 of 10 metals, typically by 15%, and so further below measurement in 8. On r²SCAN's bands over a third of the high-spin oxides of Mn, Fe and Co didn't settle, and so got no values. On PBEsol's, the fluoride MnF₂'s gap is 2 to 4 eV too narrow. Quantum ESPRESSO gives the bands and U. TRIQS gives the orbitals and lattice sums, and w2dynamics the Monte Carlo, which TRIQS repeats. Our own scripts run the loop, fit the self-energy, and derive gaps, masses and γ."}, "notes": ["Its times may leave out other runs that it had begun."], "structure": {"cell": {"a": 3.902, "c": 20.343}, "sites": [["Sr", "2a", 0, 0, 0], ["Sr", "4e", 0, 0, 0.1843], ["Ti", "4e", 0, 0, 0.4024], ["O", "2b", 0, 0, 0.5], ["O", "4e", 0, 0, 0.3064], ["O", "8g", 0, 0.5, 0.0961]], "relaxed_in": "r²SCAN", "starting_structure": "a measured one from the Crystallography Open Database"}, "notes_on_the_results": {"notes": ["In PBEsol without spin, the d shell of Ti has under 0.25 states in the nearest 1.5 eV of the filled bands or of the empty ones. That is this method's cut-off, so it finds no open shell to correlate."]}, "run_times": {"this_calculation": ["Quantum ESPRESSO, PBEsol ground state with its orbital projections (12 atoms): 16 s on 16 vCPUs (AMD EPYC)."]}}